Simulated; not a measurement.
{"formula": "TiV4Si3", "space_group": "I4/mcm", "property": "magnetocrystalline anisotropy and orbital moments", "method": {"name": "r²SCAN with spin–orbit coupling, in the projected form, by second variation, summed by tetrahedra, without the spins' canting", "program": "dft", "known_error": "On 20 ferromagnetic metals in our tests, given their measured structures and orders, it had the measured easy direction for 16 and the anisotropy constant within a factor of two for 10, but another order can reverse its sign. r²SCAN has no unique form for spins that can tilt. On 60 random magnets with small cells, in the DFT code but with smearing, older PAW data and coarser k-meshes, the spin–orbit part in its multicollinear form, which we trust less, differed from the projected form's by a median of 21%, and had the other sign for 6."}, "notes": ["The anisotropy is for 0 K, and includes the dipolar energy. We haven't tested the orbital moments against measurements."], "caution": "The crystal's structure or ground state is in some doubt; see the notes after the results.", "values": {"anisotropy_constant_MJ_per_m3": 0.16, "anisotropy_energy_meV_per_magnetic_atom": 0.027, "easy_axis": "c", "direction_is_clear_of_the_k_point_error": true, "orbital_moments_μB": {"spins along c": {"V": -0.008}, "spins along a": {"V": -0.009}}}, "structure": {"cell": {"a": 9.53, "c": 4.706}, "sites": [["Ti", "4b", 0, 0.5, 0.25], ["V", "16k", 0.0732, 0.2209, 0], ["Si", "4a", 0, 0, 0.25], ["Si", "8h", 0.1699, 0.6699, 0]], "relaxed_in": "r²SCAN", "starting_structure": "a calculated one from the Materials Project"}, "ground_state": {"method": "r²SCAN", "program": "dft", "energy_above_hull_meV_per_atom": 91, "magnetic_order": "antiferromagnetic"}, "notes_on_the_results": {"notes": ["In the calculated order, spins are opposed in all of the V–V pairs at 2.74 Å and in all at 2.77 Å. The real crystal's pattern can be another.", "Spin–orbit coupling is added to the collinear state by second variation. In r²SCAN the spin moments within atomic spheres are V ±0.84 μB.", "The easy axis is c. Spins at right angles to it, along a, cost 0.0267 meV per magnetic atom more, so K = 0.160 MJ/m³, to within about 0.030 from the k-points and how they are summed.", "In meV per magnetic atom, the energy along a less that along c is made of +0.0217 from spin–orbit coupling in second variation with smearing, +0.0100 from removing the smearing and −0.0050 from the dipolar fields between the atoms (without a sample's shape). Half the change in each element's spin–orbit energy is Ti −0.0001, V +0.0216, Si −0.0001. That splits what two elements cause together equally between them, and would add up to the first part if second order were exact.", "Orbital moments are means over a site's atoms, projected on orthogonalised (Löwdin) atomic orbitals, in second variation, and positive where parallel to the atom's spin.", "The dipolar part is summed over the spin density of the run without spin–orbit coupling. It leaves out each atom's field on itself, taking an atom to be all the points that lie nearest to it. With touching spheres as the atoms, it would be −0.0047 meV per magnetic atom, in place of −0.0050.", "In its projected form, r²SCAN sees the spin density only along the direction that is being tested, so a tilt of the spins away from that direction has no exchange field. Symmetry lets the spins cant when they lie along some of these directions. The projected form leaves out the energy of that canting, which can exceed the whole anisotropy, and reverse its sign.", "The finest k-mesh has 1,536 points. The directions' energies are summed on it by tetrahedra, which have no smearing but converge more slowly with the k-mesh. The density, the spin and orbital moments and the elements' shares have a Gaussian smearing of 0.1 eV. The PAW data and the cutoff, of 429 eV, are the defaults of the DFT code.", "The remaining notes are on the crystal's structure and ground state.", "DFT often gives a metal weak moments that the real one lacks, so this one's may not be real."]}, "run_times": {"this_property": ["r²SCAN single point (16 atoms, 192 k-points, spin-polarised): 57 s on 4 vCPUs (Intel Xeon).", "NumPy and SciPy, dipolar sum over the spin density: 8 s on 4 vCPUs (Intel Xeon).", "r²SCAN single point with force-theorem magnetic anisotropy, continued from the converged state (16 atoms, 192 k-points, 1,536-point k-mesh for the non-self-consistent bands, spin-polarised): 5.0 min on 4 vCPUs (Intel Xeon).", "Together these used 24 vCPU-minutes."]}}